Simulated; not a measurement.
{"formula": "Sc2ZrAuN", "space_group": "P4/mmm", "property": "optical response and colour of a metal", "method": {"name": "r²SCAN", "program": "dft", "known_error": "In our tests on 21 metals, its reflectance near 633 nm missed the measured one by 4 percentage points in the median, but by 19 to 28 in copper, TiN and AuAl₂, and in an earlier test by 38 in VN."}, "notes": ["The spectrum is that of independent particles, without local fields or spin–orbit coupling. The free electrons' damping isn't calculated, but taken as 0.1 eV. The transitions between bands are smeared by 0.1 eV, and their lifetimes, which would smooth peaks and dips, are left out.", "A reflectance is a flat surface's at normal incidence, and the colour is that of its mirror reflection in daylight. They and ε are means over polarisations. The film is free-standing and has that mean ε, and the sunlight is AM1.5G. The sphere is far smaller than the wavelength, and a value for a range is a mean over photon energy. The dip is the lowest clear local minimum from 390 to 750 nm, and its place is only rough.", "r²SCAN puts the filled d bands of Au too high, so any transitions from them begin too low, in a true metal by some tenths of an eV.", "The lowest plasmon is taken as the first energy at which ε₁ rises through zero with an ε₂ under 2, or under 5 if that zero is sharp. The strongest peak of energy loss can lie far higher. Over 8 eV ε₁ often grazes zero, so the plasmon can be many eV wide, and another zero could have counted. Its energy hasn't been tested against measurement."], "values": {"unscreened_plasma_energy_of_free_electrons_eV": 2.89, "least_unscreened_plasma_energy_over_polarisations_eV": 2.82, "polarisation_of_plasmon_and_onset": "none, as they are those of the mean ε", "lowest_plasmon_eV": 13.08, "interband_onset_eV": null, "reflectance_percent": {"450 nm": 54, "550 nm": 48, "633 nm": 44, "650 nm": 42}, "permittivity_at_633_nm": {"ε1": 12, "ε2": 15}, "dip_in_reflectance": {"wavelength_nm": 720, "reflectance_percent": 39}, "interband_ε2": {"0.5 eV": 31, "0.75 eV": 19, "1 eV": 17, "1.25 eV": 17, "1.5 eV": 15, "2 eV": 16, "3 eV": 7.4, "5 eV": 8.9}, "colour_CIELAB": {"L*": 76, "a*": -5, "b*": -5, "C*": 7}, "sunlight_absorbed_by_an_opaque_piece_percent": 53, "daylight_through_a_10_nm_film_percent": 23, "width_of_hyperbolic_range_eV": 0.0, "absorption_of_a_small_sphere_in_water_um2_per_um3": {"400 to 700 nm": 18, "700 to 1350 nm": 6.7}, "mean_interband_ε2_from_800_to_2500_nm": 19}, "structure": {"cell": {"a": 4.366, "c": 4.458}, "sites": [["Sc", "2e", 0, 0.5, 0.5], ["Zr", "1a", 0, 0, 0], ["Au", "1c", 0.5, 0.5, 0], ["N", "1b", 0, 0, 0.5]], "relaxed_in": "r²SCAN", "starting_structure": "a calculated one from the Alexandria database"}, "ground_state": {"method": "r²SCAN", "program": "dft", "energy_above_hull_meV_per_atom": 33, "magnetic_order": "none"}, "notes_on_the_results": {"notes": ["The free electrons' plasma energy is 2.89 eV (2.8 across c and 3.0 along c). The mean ε₁ first rises through zero at 0.79 eV, but with an ε₂ of 20 that is too damped to count as a plasmon. The lowest zero that is sharp, or has little loss, is the plasmon at 13.08 eV.", "Up to 8 eV, the mean ε₂ of the transitions between bands has local peaks of 24 at 2.4 eV, 11 at 3.8 eV and 11 at 5.8 eV. It is already over 1 at 0.3 eV, the lowest energy that is looked at, so no onset is given. A clear window, in which it stays under 1 just above the plasmon, is looked for only where the plasmon lies under 5 eV.", "Between 0.5 and 5 eV, a small sphere of it in water absorbs with its most prominent peak at 3.08 eV, where its cross-section for each volume is 43 μm² per μm³ and ε is −1.1 + 6.4i for the polarisation that absorbs most. The sphere's plasmon needs ε₁ near −3.5 and a small ε₂.", "From 0.75 eV to 0.85 eV, ε₁ is negative for one polarisation and positive for another. But to count as hyperbolic it has to be larger in size than ε₂ in both, and no such range is 0.05 eV wide. Within that stretch it comes nearest at 0.81 eV, where ε is 2.5 + 21i across c and −2.1 + 18i along c."]}, "run_times": {"this_property": ["r²SCAN single point with independent-particle optics (5 atoms, 686 k-points, 71 bands, k·p interpolation between the k-points): 35 s on 4 vCPUs (AMD EPYC)."]}}